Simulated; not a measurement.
{"formula": "Tm3B5O12", "space_group": "Pmna", "property": "point defect", "of": {"defect": "C on O's site", "site": ["O", "4g", 0.25, 0.3402, 0.25]}, "method": {"name": "HSE06 supercell at one k-point, with the atoms held where r²SCAN left them after a search in PBEsol, and corrected for its size", "program": "VASP 6.6.1, with our DFT code for the band gap and the permittivities, and pydefect 0.10.1 for the correction", "known_error": "Only two deep acceptors' levels were checked, which were 0.06 and 0.13 eV deeper than measured; it binds localised holes less deeply than our study in r²SCAN, by up to 2 eV in the widest gaps."}, "notes": ["The remaining notes are on the crystal's structure and ground state.", "The measured crystal that matches it was made under high pressure, and may be only metastable at normal pressure.", "Tm is calculated as trivalent, with its 4f electrons held in the core, so their moment and levels are left out. Its PAW file is pslibrary's, regenerated with an added f projector that was set by agreement with VASP.", "The gap in r²SCAN is usually too narrow, but the 4f levels that are left out, above all Pr's and Tb's, can really lie inside a wide gap, and make the real one narrower still."], "caution": "Some of these results are doubtful; see the notes after them.", "values": {"host_band_gap_eV": 7.17, "stable_charges": [4, 2, 1, 0, -1, -2], "further_charges_may_be_stable": true, "transition_levels": [{"charges": "+4/+2", "above_valence_band_eV": 1.88, "below_conduction_band_eV": 5.29}, {"charges": "+2/+1", "above_valence_band_eV": 2.14, "below_conduction_band_eV": 5.03}, {"charges": "+1/0", "above_valence_band_eV": 2.65, "below_conduction_band_eV": 4.52}, {"charges": "0/-1", "above_valence_band_eV": 2.74, "below_conduction_band_eV": 4.43}, {"charges": "-1/-2", "above_valence_band_eV": 4.5, "below_conduction_band_eV": 2.67}]}, "structure": {"cell": {"a": 12.738, "b": 4.569, "c": 12.42}, "sites": [["Tm", "4e", 0.1323, 0, 0], ["Tm", "8i", 0.1354, -0.0019, 0.3065], ["B", "4f", 0.3384, 0.5, 0], ["B", "4h", 0, 0.4567, 0.6263], ["B", "4h", 0, 0.4626, 0.8506], ["B", "8i", 0.2019, 0.4678, 0.1509], ["O", "4g", 0.25, 0.3402, 0.25], ["O", "4h", 0, 0.2417, 0.9301], ["O", "4h", 0, 0.2399, 0.3602], ["O", "4h", 0, 0.3034, 0.7386], ["O", "8i", 0.095, 0.3392, 0.1452], ["O", "8i", 0.0959, 0.3346, 0.5743], ["O", "8i", 0.2042, 0.2212, 0.8483], ["O", "8i", 0.2332, 0.3085, 0.4356]], "relaxed_in": "r²SCAN", "starting_structure": "a measured one from the Crystallography Open Database"}, "ground_state": {"method": "r²SCAN", "program": "our DFT code", "energy_above_hull_meV_per_atom": 5, "magnetic_order_without_4f_moments": "none"}, "notes_on_the_results": {"notes": ["Charges from +4 to −2 were calculated, in a supercell of 160 atoms whose images lie 9.1 Å apart. There, at one mean-value k-point, away from Γ, VASP relaxed 23 defect structures with PBEsol, and then, with r²SCAN, the best at each charge that the defect held. A relaxation stops, often at its first step in the second functional, once it is predicted to gain under 4 meV more in the first or 8 meV in the second, and that gain is counted. One that runs out of steps may have up to 50 meV left. The size correction (after Kumagai and Oba) uses a static permittivity of 9.5 to 9.9 by axis. Of three sites it is on the one that is lowest at a charge of −2, by 0.03 and 2.45 eV in PBEsol. Its other charges were started only there, and on another site its levels may differ. Of the eight sites that O has, only three were calculated.", "VASP then ran HSE06 on eight of the defect's structures and on the perfect cell, with the atoms held. Those are the states that were stable in r²SCAN or might become so, and the hybrid hasn't tested any other charge. The valence-band top is the perfect cell's highest level, moved by r²SCAN's step from its k-point to the true top, and the gap of 7.2 eV is HSE06's by our DFT code. The 4f electrons of Tm are held in the core, so any band edge, level or trapping that they would bring is left out.", "As the Fermi level rises through the gap, the defect's charge goes from +4 to +2, then +1, then 0, then −1, then −2. (+4/+2) lies 1.88 eV above the valence-band top and 5.29 eV below the conduction-band bottom. It takes more than one electron at once (negative U), and there the charge +3 lies 0.22 eV higher. (+2/+1) lies 2.14 eV above the valence-band top and 5.03 eV below the conduction-band bottom. (+1/0) lies 2.65 eV above the valence-band top and 4.52 eV below the conduction-band bottom. (0/−1) lies 2.74 eV above the valence-band top and 4.43 eV below the conduction-band bottom. (−1/−2) lies 4.50 eV above the valence-band top and 2.67 eV below the conduction-band bottom.", "Counting from the valence-band top, the study from r²SCAN's energies, in the same gap, has (+4/+2) at 1.74 eV; (+2/+1) at 2.06 eV; (+1/0) at 2.64 eV; (0/−1) unsettled at 2.71 eV; (−1/−2) at 4.52 eV. That study's energy at a charge of −1 isn't plain r²SCAN's, whose self-interaction tends to spread a carrier. The trapped hole's energy is taken from its orbital, as calculated in the same structure without that carrier.", "At a charge of −2, it has 2 B at 1.46 Å and 2 Tm at 2.21 Å, where O had 2 B at 1.49 Å and 2 Tm at 2.25 Å. At a charge of −1, with one unpaired electron and 47% of the atoms' spin on one C, it has 2 B at 1.51 Å and 2 Tm at 2.26 Å, where O had 2 B at 1.49 Å and 2 Tm at 2.25 Å. At a charge of 0, it has 2 B at 1.55 Å and 2 Tm at 2.31 Å, where O had 2 B at 1.49 Å and 2 Tm at 2.25 Å. At a charge of +1, with one unpaired electron and 63% of the atoms' spin on one C, it has 1 O at 1.47 Å, 1 B at 1.49 Å and 1 Tm at 2.22 Å, where O had 2 B at 1.49 Å and 2 Tm at 2.25 Å, and lies 0.9 Å off the site. At a charge of +2, it has 1 O at 1.29 Å, 1 B at 1.49 Å and 1 Tm at 2.27 Å, where O had 2 B at 1.49 Å and 2 Tm at 2.25 Å, and lies 1.1 Å off the site.", "With self-interaction taken out, the study in r²SCAN traps a hole 4.52 eV from the valence-band top, at a charge of −1. Methods can differ by half an eV or more on such a carrier, even on one structure.", "No charge more positive than +4 was calculated, though it may reach one, so a level may be missing. Only the nearest neighbours are listed, so longer bonds may be left out.", "The charge 0 is stable by only 0.05 eV, which is within this method's error, so it may not be stable at all. HSE06 often makes so wide a gap too narrow, by a few tenths of an eV or, in the widest, by over 2 eV, so levels may lie further from one edge or both than is given, and one just inside the true gap may be missed."]}, "run_times": {"this_property": ["Our DFT code, r²SCAN single point (80 atoms, 12 k-points): 53 s on 16 vCPUs (Intel Xeon).", "Our DFT code, HSE06 single point with band energies (80 atoms, 8 k-points, bands at 2 k-points): 10 min on 32 vCPUs (Intel Xeon).", "Our DFT code, r²SCAN single point with band energies (80 atoms, 32 k-points, bands at 4 k-points): 40 s on 16 vCPUs (Intel Xeon).", "Our DFT code, r²SCAN DFPT Γ-point phonons, permittivity and Born charges with their ground state (80 atoms, 12 k-points): 76 min on 16 vCPUs (Intel Xeon).", "pydefect, finite-size charge corrections, 42 runs: 2 to 6 s each on 4 vCPUs, summing to 2.2 min.", "Its runs, timed or not, include those on the perfect crystal, and the semilocal search for the defect's structures."]}}